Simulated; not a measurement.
{"material": "amorphous Al₅₄Y₂₄Si₂₂ oxide", "family": "amorphous high-κ oxides", "design": {"base": "Al", "second": "Si", "second_percent": 22, "third": "Y", "third_percent": 24, "fourth": null, "fourth_percent": 0, "nitrogen": 0}, "nominal_atomic_percent": {"Al": 20.69, "O": 61.69, "Si": 8.43, "Y": 9.2}, "method": "One cell of this glass, which learned potentials quenched from the melt and DFT then relaxed. One cell's values scatter about the glass's. Springs kept the hot anions from pairing. So fast a quench leaves more disorder than a real glass has, and the composition may really crystallise or unmix. VASP then calculated the cells in r²SCAN+rVV10 at one k-point, without spin. A learned potential proposes how the ions follow a strain or a field, and directions in which it slides are pinned. That can leave one cell's modulus a fifth too high. The moduli are Voigt's averages, an upper bound. Neighbours are counted within 1.32 times the cation's usual distance to its three nearest anions, and their means are over the cations. The mean bond length averages each kind of bond's median. The formation energy is from the elements' crystals and molecules, with no correction. The electrons' responses are plain r²SCAN's. The spectrum is of independent electrons on a finer mesh, with the empty bands raised by HSE06's shift. Tauc's line is fitted where α is 30,000 to 200,000 per cm, and no gap is given where it ends well below the cells' lowest transitions. The index is at 633 nm, from ε∞ in a finite field, with that spectrum's dispersion.", "check_against_measurements": {"summary": "Against measurements on dense films and bulk glasses of oxides and oxynitrides, this method's mean error, and its root-mean-square error in a change, were: density 1% low and 5% (45 cases); Young's modulus 18% low and 21% (29 cases); index 1% high and 3% (34 cases); dielectric constant κ 3% low and 37% (76 cases); Tauc gap 13% low and 23% (31 cases, and 1 with no value). Over amorphous materials of all sorts, they were 1% high and 2% for 50 bond lengths, and 1% high and 13% for 53 coordination numbers. No formation energy or thermal conductivity was compared.", "properties": {"density": {"bar": "met", "least_change_taken_as_resolved": "12%"}, "Young's modulus": {"bar": "missed, with an error in a change of 21% (23% among films), against a bar of 11% and 64% for predicting no change", "least_change_taken_as_resolved": "26%"}, "refractive index": {"bar": "missed, with an error in a change of 4.1% among films, against a bar of 3.5% and 19% for predicting no change", "least_change_taken_as_resolved": "7%"}, "dielectric constant κ": {"bar": "missed, with an error in a change of 37% (45% among films), against a bar of 15% and 90% for predicting no change", "least_change_taken_as_resolved": "57%"}, "Tauc gap": {"bar": "missed, with an error in a change of 23%, against a bar of 9% and 39% for predicting no change", "least_change_taken_as_resolved": "26%"}, "mean bond length": {"bar": "missed, with an error in a change of 2.7% among films, against a bar of 2% and 22% for predicting no change", "least_change_taken_as_resolved": "4%"}, "mean coordination number": {"bar": "missed, with an error in a change of 13% (15% among films), against a bar of 10% and 69% for predicting no change", "least_change_taken_as_resolved": "17%"}}}, "atoms_in_the_cell": {"Al": 20, "O": 61, "Si": 8, "Y": 10}, "density_g_per_cm3": 3.617, "youngs_modulus_gpa": 120.333, "mean_coordination": 4.895, "mean_bond_length_angstrom": 1.963, "formation_energy_ev_per_atom": -3.337, "static_dielectric_constant": 10.149, "refractive_index": 1.727, "tauc_gap_ev": 6.053, "bulk_modulus_gpa": 92.061, "shear_modulus_gpa": 46.926, "electronic_dielectric_constant": 2.93, "hse06_gap_between_levels_at_gamma_ev": 5.412, "failures": [], "structure_from_the_learned_potential": {"cubic_cell_side_angstrom": 10.665, "positions_angstrom": {"Al": [[6.997, 1.072, 0.834], [3.412, 5.635, 1.21], [1.848, 8.526, 0.798], [2.279, 2.625, 1.262], [5.549, 2.527, 8.915], [10.547, 2.147, 2.827], [0.01, 0.432, 8.088], [9.806, 0.365, 4.867], [9.539, 5.3, 6.086], [7.632, 0.364, 7.459], [5.424, 10.288, 5.595], [3.62, 1.996, 4.233], [0.884, 2.628, 6.219], [4.441, 10.22, 2.704], [4.126, 4.958, 4.397], [10.261, 1.253, 10.546], [7.076, 5.531, 4.202], [3.15, 1.193, 7.103], [8.039, 3.004, 3.218], [7.709, 5.946, 1.425]], "O": [[4.868, 0.347, 1.211], [9.175, 10.238, 7.531], [6.771, 0.72, 5.932], [6.821, 1.971, 2.389], [8.645, 1.585, 0.441], [4.579, 0.455, 4.221], [1.852, 0.395, 7.978], [7.139, 1.83, 8.213], [4.674, 3.327, 4.752], [3.116, 1.842, 10.57], [6.529, 6.873, 7.368], [9.422, 7.616, 8.753], [7.036, 10.111, 10.594], [9.512, 3.589, 2.333], [10.531, 1.222, 6.257], [1.285, 3.439, 7.698], [0.931, 5.881, 8.402], [6.765, 9.613, 8.04], [6.113, 2.362, 10.55], [5.994, 8.613, 5.533], [0.083, 4.108, 5.4], [9.147, 1.685, 3.878], [10.387, 6.85, 6.172], [2.458, 1.964, 5.607], [10.504, 10.298, 9.938], [10.41, 4.209, 9.989], [4.418, 2.278, 7.616], [1.301, 8.306, 7.825], [9.175, 9.394, 4.962], [0.712, 7.686, 10.341], [0.556, 0.441, 3.63], [0.464, 9.006, 1.927], [8.255, 9.163, 2.176], [2.449, 5.196, 4.941], [9.435, 4.484, 7.651], [10.116, 1.915, 8.918], [6.211, 4.105, 8.333], [3.484, 2.293, 2.52], [7.645, 5.059, 10.584], [9.337, 6.693, 1.49], [1.247, 3.247, 3.377], [7.317, 7.027, 3.161], [5.459, 5.948, 5.114], [6.84, 7.418, 0.765], [0.664, 1.831, 1.217], [4.206, 5.17, 2.717], [5.085, 8.284, 9.475], [1.205, 8.649, 4.388], [2.772, 9.776, 10.546], [4.778, 0.15, 9.349], [3.893, 7.416, 6.728], [2.744, 9.868, 2.559], [2.168, 4.362, 1.013], [5.537, 8.917, 2.71], [7.059, 4.671, 2.567], [0.438, 5.883, 3.445], [4.042, 10.364, 6.685], [4.679, 5.073, 0.136], [2.741, 7.178, 1.296], [8.314, 6.243, 5.243], [7.578, 3.833, 4.808]], "Si": [[5.987, 9.617, 9.455], [0.244, 4.385, 8.469], [6.884, 8.29, 2.185], [3.781, 0.396, 0.005], [1.282, 9.715, 3.187], [0.367, 7.371, 8.784], [1.08, 4.629, 4.187], [5.443, 7.255, 6.24]], "Y": [[0.09, 5.07, 1.269], [9.277, 8.739, 0.203], [9.606, 7.708, 3.601], [3.248, 9.146, 8.321], [8.314, 3.298, 9.497], [6.033, 6.087, 9.48], [1.766, 7.248, 5.893], [6.271, 2.953, 6.288], [8.445, 8.201, 6.784], [5.324, 3.473, 1.67]]}}, "structure_relaxed_by_dft": {"cubic_cell_side_angstrom": 10.648, "positions_angstrom": {"Al": [[6.98, 1.061, 0.848], [3.412, 5.642, 1.216], [1.837, 8.523, 0.795], [2.27, 2.628, 1.263], [5.543, 2.52, 8.899], [10.52, 2.15, 2.811], [0.015, 0.419, 8.079], [9.766, 0.372, 4.852], [9.504, 5.267, 6.06], [7.635, 0.362, 7.444], [5.427, 10.278, 5.583], [3.619, 1.99, 4.224], [0.879, 2.615, 6.2], [4.432, 10.216, 2.7], [4.123, 4.944, 4.398], [10.246, 1.241, 10.532], [7.064, 5.533, 4.2], [3.145, 1.195, 7.091], [8.026, 3.018, 3.209], [7.687, 5.939, 1.432]], "O": [[4.876, 0.348, 1.205], [9.171, 10.203, 7.533], [6.777, 0.725, 5.918], [6.804, 1.974, 2.396], [8.634, 1.56, 0.458], [4.581, 0.458, 4.216], [1.845, 0.391, 7.953], [7.135, 1.822, 8.202], [4.68, 3.317, 4.743], [3.115, 1.849, 10.554], [6.529, 6.868, 7.346], [9.398, 7.586, 8.76], [7.025, 10.094, 10.569], [9.5, 3.605, 2.321], [10.492, 1.223, 6.243], [1.295, 3.416, 7.678], [0.936, 5.853, 8.401], [6.752, 9.598, 8.012], [6.111, 2.354, 10.532], [5.969, 8.6, 5.501], [0.084, 4.091, 5.384], [9.12, 1.696, 3.862], [10.369, 6.816, 6.19], [2.454, 1.955, 5.591], [10.5, 10.271, 9.921], [10.398, 4.186, 9.98], [4.411, 2.278, 7.603], [1.293, 8.282, 7.817], [9.151, 9.38, 4.955], [0.711, 7.652, 10.339], [0.533, 0.449, 3.62], [0.459, 8.997, 1.923], [8.22, 9.166, 2.179], [2.45, 5.176, 4.933], [9.421, 4.458, 7.632], [10.092, 1.903, 8.903], [6.212, 4.099, 8.317], [3.48, 2.285, 2.514], [7.639, 5.047, 10.58], [9.314, 6.696, 1.497], [1.249, 3.23, 3.366], [7.283, 7.006, 3.132], [5.452, 5.937, 5.108], [6.836, 7.418, 0.746], [0.666, 1.822, 1.21], [4.207, 5.172, 2.72], [5.072, 8.264, 9.451], [1.195, 8.644, 4.386], [2.768, 9.758, 10.526], [4.769, 0.152, 9.326], [3.882, 7.398, 6.722], [2.732, 9.888, 2.557], [2.172, 4.367, 1.023], [5.496, 8.887, 2.699], [7.047, 4.654, 2.578], [0.438, 5.88, 3.444], [4.049, 10.357, 6.675], [4.676, 5.079, 0.138], [2.732, 7.181, 1.315], [8.316, 6.261, 5.205], [7.61, 3.852, 4.824]], "Si": [[5.976, 9.6, 9.429], [0.249, 4.356, 8.455], [6.853, 8.283, 2.173], [3.778, 0.399, 0.003], [1.271, 9.711, 3.184], [0.365, 7.34, 8.777], [1.082, 4.616, 4.172], [5.432, 7.246, 6.224]], "Y": [[0.099, 5.102, 1.246], [9.253, 8.728, 0.212], [9.582, 7.696, 3.602], [3.241, 9.127, 8.296], [8.302, 3.288, 9.493], [6.036, 6.073, 9.455], [1.757, 7.226, 5.878], [6.278, 2.962, 6.29], [8.446, 8.171, 6.787], [5.31, 3.466, 1.663]]}}, "run_times": ["melt and quench on the learned potential PET-MAD-S 1.6 (with VASP's single points, to correct its pressure), 6 runs (99 to 102 atoms): 6,634 to 8,161 s each on 4 vCPUs (AMD EPYC).", "r²SCAN+rVV10 relaxation in VASP, 6 runs (99 to 102 atoms): 194 to 888 s each on 16 vCPUs (AMD EPYC, Intel Xeon).", "r²SCAN response to a field in VASP, 4 runs (99 to 102 atoms): 1,050 to 1,844 s each on 16 vCPUs (AMD EPYC).", "r²SCAN+rVV10 force constants in VASP, 4 runs (99 to 102 atoms): 456 to 683 s each on 16 vCPUs (AMD EPYC, Intel Xeon).", "r²SCAN+rVV10 elastic constants in VASP, 6 runs (99 to 102 atoms): 777 to 1,169 s each on 16 vCPUs (AMD EPYC).", "HSE06 levels in VASP, 4 runs (99 to 102 atoms): 123 to 199 s each on 16 vCPUs (AMD EPYC, Intel Xeon).", "r²SCAN optical spectrum in VASP, 4 runs (99 to 102 atoms): 312 to 690 s each on 16 vCPUs (AMD EPYC).", "r²SCAN response to a field in VASP (again, by damped steps, as the Born charges had missed their sum rule) (102 atoms): 2,470 s on 16 vCPUs (AMD EPYC)."]}